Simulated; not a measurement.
{"formula": "Ca3GaAlSn2", "space_group": "Imm2", "property": "relaxed structure and formation energy", "method": {"name": "r²SCAN", "program": "dft", "known_error": "On alloys and other crystals with few anions or none in our tests, it missed measured formation enthalpies by 0.05 eV per atom and volumes by 1.5% on average. Its competing phases and elements may have used any of our builds. Put on one zero, their energies agreed within 0.13 meV per atom in nine of ten, but about one magnetic run in fifty ended in another state."}, "notes": ["A learned potential took the relaxation's first steps, and DFT finished it. No distortion of lower symmetry was looked for, except any that an order of spins or orbitals brings, so the crystal may be unstable against one.", "The values with spin–orbit coupling rest on a further run, with no atom moved. All the others leave it out.", "The hull is built from a list of measured and predicted phases of these elements, in the same method. Most of those were relaxed by a learned potential and then loosely by DFT, which in a few left the potential's cell as it was.", "The states at the Fermi level are averaged over about 0.1 eV.", "A label such as Ca1 counts that element's sites, in the structure's order.", "Our list of phases has no other structure of this formula, so none was compared.", "r²SCAN puts grey tin, the reference for Sn, about 0.1 eV per atom too far below white tin, the metal (against the real difference in Mehl et al., arXiv:2010.07168). So a metal's formation energy can be about 0.1 eV too high for each Sn atom, as our fit to measured intermetallics also finds, with a wide scatter. That changes its energy above the hull only where elemental Sn is a competing phase."], "values": {"formation_energy_eV_per_atom": -0.63, "energy_above_hull_meV_per_atom": 5, "cohesive_energy_eV_per_atom": 3.37, "band_gap_eV": 0.0, "states_at_fermi_level_per_eV_per_atom": 0.26, "unenhanced_sommerfeld_coefficient_mJ_per_K2_per_mol_of_atoms": 0.61, "density_g_per_cm3": 3.89, "volume_Å3_per_atom": 27.7, "magnetic_order": "none", "formation_energy_with_spin_orbit_eV_per_atom": -0.631, "band_gap_with_spin_orbit_eV": 0.0, "states_at_fermi_level_with_spin_orbit_per_eV_per_atom": 0.26, "dimensions_of_bonding": 3, "is_polar": true, "nearest_neighbours_Å": {"Ga–Al": 2.43, "Al–Sn": 2.67, "Ga–Sn": 2.67, "Ca–Ga": 3.23, "Ca–Al": 3.26}, "neighbours": {"Ca1": "2 Ga at 3.23 Å, 5 Sn (4 at 3.27 and 1 at 3.31 Å) and 6 Ca (2 at 4.04 and 4 at 4.11 Å)", "Ca2": "2 Al at 3.26 Å, 5 Sn (1 at 3.27 and 4 at 3.28 Å) and 6 Ca (4 at 4.11 and 2 at 4.14 Å)", "Ca3": "4 Ga at 3.40 Å, 4 Al at 3.43 Å, 4 Sn (2 at 3.59 and 2 at 3.65 Å) and 4 Ca (2 at 4.04 and 2 at 4.14 Å)", "Ga": "1 Al at 2.43 Å, 2 Sn at 2.67 Å and 6 Ca (2 at 3.23 and 4 at 3.40 Å)", "Al": "1 Ga at 2.43 Å, 2 Sn at 2.67 Å and 6 Ca (2 at 3.26 and 4 at 3.43 Å)", "Sn1": "2 Ga at 2.67 Å (109° apart) and 7 Ca (5 at 3.27 and 2 at 3.59 Å)", "Sn2": "2 Al at 2.67 Å (109° apart) and 7 Ca (4 at 3.28, 1 at 3.31 and 2 at 3.65 Å)"}, "lowest_mixture_of_other_formulas": [{"formula": "CaSn", "space_group": "Cmcm", "share_of_atoms": 0.571, "formation_energy_eV_per_atom": -0.75, "structure_is_from": "the Materials Project"}, {"formula": "CaAl2", "space_group": "Fd-3m", "share_of_atoms": 0.214, "formation_energy_eV_per_atom": -0.363, "structure_is_from": "the Materials Project"}, {"formula": "CaGa2", "space_group": "P6_3/mmc", "share_of_atoms": 0.214, "formation_energy_eV_per_atom": -0.601, "structure_is_from": "the Materials Project"}], "energy_above_that_mixture_meV_per_atom": 5}, "structure": {"cell": {"a": 4.356, "b": 4.678, "c": 19.03}, "sites": [["Ca", "2a", 0, 0, 0], ["Ca", "2a", 0, 0, 0.3638], ["Ca", "2b", 0, 0.5, 0.6786], ["Ga", "2b", 0, 0.5, 0.117], ["Al", "2b", 0, 0.5, 0.2445], ["Sn", "2a", 0, 0, 0.5356], ["Sn", "2a", 0, 0, 0.8261]], "relaxed_in": "r²SCAN", "before_relaxation": {"source": "a calculated one from the Open Quantum Materials Database", "space_group": "Imm2", "cell": {"a": 4.375, "b": 4.665, "c": 19.156}, "sites": [["Ca", "2a", 0, 0, 0], ["Ca", "2a", 0, 0, 0.3643], ["Ca", "2b", 0, 0.5, 0.6801], ["Ga", "2b", 0, 0.5, 0.1175], ["Al", "2b", 0, 0.5, 0.2451], ["Sn", "2a", 0, 0, 0.535], ["Sn", "2a", 0, 0, 0.8272]]}}, "notes_on_the_results": {"notes": ["The formation energy is relative to fcc Ca, α-Ga, fcc Al and grey Sn.", "No moments survive from a start with parallel spins.", "Its electrons could fill whole bands, but these overlap the next by at least 1.60 eV."]}, "run_times": {"relaxation_and_ground_state": ["The learned potential PET-MAD, first guess at the structure, which DFT may not use (7 atoms): 12 s on 4 vCPUs (Intel Xeon).", "r²SCAN single point, 4 runs (7 atoms): from 13 s (160 k-points, light settings) to 23 s (512 k-points) on 4 vCPUs (AMD EPYC), summing to 68 s.", "r²SCAN relaxation (7 atoms, 200 k-points, 6 steps): 15 s on 16 vCPUs (AMD EPYC).", "r²SCAN single point with band energies (7 atoms, 243 k-points, bands at 220 k-points): 13 s on 16 vCPUs (AMD EPYC).", "r²SCAN single point with density of states (7 atoms, 144 k-points, 1,152-point k-mesh for the density of states): 11 s on 16 vCPUs (AMD EPYC).", "r²SCAN+SOC single point with density of states (7 atoms, 144 k-points, 1,152-point k-mesh for the density of states): 43 s on 16 vCPUs (AMD EPYC).", "Together these used 27 vCPU-minutes."]}}